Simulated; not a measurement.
{"formula": "V6Cr5Rh", "space_group": "Immm", "property": "Bader charges", "method": {"name": "r²SCAN, with Bader's analysis of the density", "program": "our DFT code", "known_error": "In our tests on over 100 crystals, our DFT code's and VASP's mean charges of an element differed by 0.01 e in the median, and by about 0.3 e at most, in perchlorates, where our DFT code's match a calculation with all the electrons."}, "notes": ["Sites are numbered by element in the order of the structure's list, and are given only where an element's atoms differ by 0.05 e or more.", "A Bader charge is not an oxidation state: in a salt it's usually smaller, and in an alloy it also counts how the atoms share the space.", "Our own script averages the atoms' charges, and gives any maximum of the density on a bond between two like atoms of a non-metal or metalloid to those atoms.", "Electrons between the atoms, as in an electride, count as an atom's unless the density has a maximum there.", "The remaining notes are on the crystal's structure and ground state.", "r²SCAN puts the magnetic metals Cr, Fe and Co too low in energy beside many of their compounds, so one that has been made can seem unstable, most of all where that element is among its competing phases.", "r²SCAN can give a metal moments that are too large, or that the real one lacks, and can choose the wrong order."], "values": {"mean_charges_e": {"V": 0.58, "Cr": -0.35, "Rh": -1.75}, "charges_of_unlike_sites_e": {"V1": 0.62, "V2": 0.56, "Cr1": -0.31, "Cr2": -0.42, "Cr3": -0.3}, "mean_basin_volumes_Å3": {"V": 11.1, "Cr": 13.6, "Rh": 19.5}}, "structure": {"cell": {"a": 4.181, "b": 5.914, "c": 12.458}, "sites": [["V", "4g", 0, 0.2423, 0], ["V", "8l", 0, 0.2534, 0.3308], ["Cr", "2b", 0, 0.5, 0.5], ["Cr", "4i", 0, 0, 0.1665], ["Cr", "4j", 0.5, 0, 0.3338], ["Rh", "2c", 0.5, 0.5, 0]], "relaxed_in": "r²SCAN", "starting_structure": "a calculated one from the Alexandria database"}, "ground_state": {"method": "r²SCAN", "program": "our DFT code", "energy_above_hull_meV_per_atom": 29, "magnetic_order": "ferrimagnetic"}, "run_times": {"this_property": ["Our DFT code, r²SCAN single point with Bader charges (12 atoms, 560 k-points, spin-polarised): 60 s on 16 vCPUs (AMD EPYC)."]}}